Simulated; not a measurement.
{"formula": "Y2PdTe3", "space_group": "Pnma", "property": "band gap", "method": {"name": "HSE06, without phonons or spin–orbit coupling, but for the values that name the coupling", "program": "dft", "known_error": "In our tests on nine compounds of Pd, Pt or Ir without moments, none an oxide, fluoride or chloride, HSE06 missed the measured gap by 0.3 eV on average, either way."}, "notes": ["HSE06's band edges were sought on its k-mesh, at points where the ground state's bands lie at or near their edges, and where its own levels pointed to a narrower gap. So a place that symmetry doesn't fix is usually taken from those bands, and is only rough.", "The change that spin–orbit coupling makes to the gap is from HSE06 made self-consistent with it.", "Coordinates of k are in the reciprocal axes of the conventional cell."], "caution": "The crystal's structure or ground state is in some doubt; see the notes after the results.", "structure": {"cell": {"a": 12.385, "b": 4.303, "c": 11.941}, "sites": [["Y", "4c", 0.034, 0.25, 0.1882], ["Y", "4c", 0.2039, 0.25, 0.4843], ["Pd", "4c", 0.2934, 0.25, 0.7415], ["Te", "4c", 0.1142, 0.25, 0.9379], ["Te", "4c", 0.3074, 0.25, 0.1755], ["Te", "4c", 0.4574, 0.25, 0.8805]], "relaxed_in": "r²SCAN+rVV10", "starting_structure": "a calculated one from the Alexandria database"}, "values": {"band_gap_eV": 0.64, "gap_type": "direct", "valence_top_at": "near k = (0, 0, 0.36)", "conduction_bottom_at": "near k = (0, 0, 0.36)", "least_direct_gap_eV": 0.64, "band_gap_with_spin_orbit_eV": 0.58, "gap_type_with_spin_orbit": "indirect", "least_direct_gap_with_spin_orbit_eV": 0.61}, "ground_state": {"method": "r²SCAN+rVV10", "program": "dft", "energy_above_hull_meV_per_atom": 43, "band_gap_eV": 0.39, "band_gap_with_spin_orbit_eV": 0.35, "magnetic_order": "none"}, "notes_on_the_results": {"notes": ["The valence bands are as high at Γ, to within 0.01 eV.", "The coupling changes the ground state's gap by at most a third, and on average narrows its direct gaps by under a third of the least one, so the bands are taken not to be inverted by it.", "The remaining notes are on the crystal's structure and ground state.", "The ground state's band edges weren't searched for again with spin–orbit coupling, so its gap with that may be too wide."]}, "run_times": {"this_property": ["HSE06 single point with band energies (24 atoms, 24 k-points, bands at 6 k-points): 50 s on 32 vCPUs (AMD EPYC).", "HSE06 single point with band energies (24 atoms, 6 k-points, bands at 8 k-points): 52 s on 16 vCPUs (AMD EPYC).", "HSE06 single point (24 atoms, 24 k-points): 39 s on 32 vCPUs (AMD EPYC).", "HSE06 single point (24 atoms, 6 k-points): 19 s on 16 vCPUs (AMD EPYC).", "HSE06+SOC single point with band energies (24 atoms, 24 k-points, bands at 1 k-point): 4.8 min on 32 vCPUs (AMD EPYC).", "Together these used 3.6 vCPU-hours."]}}